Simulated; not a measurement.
{"formula": "BaLaAgTeSe2", "space_group": "Cmcm", "property": "infrared spectrum", "method": {"name": "r²SCAN+rVV10, from the harmonic vibrations at Γ and the Born charges, with the response to a field in r²SCAN", "program": "dft", "known_error": "In our tests of r²SCAN on 200 measured infrared and Raman lines of 41 crystals, half of the frequencies were within 1.6% and nine in ten within 7%, soft ones worst, but no intensity was compared with a measurement."}, "notes": ["By symmetry, the optical modes are 5Ag + 4B1g + B2g + 5B3g, seen in Raman spectra alone; 6B1u + 6B2u + 4B3u, seen in infrared spectra alone; and 2Au, seen in neither.", "Only a few kinds of bond are examined in naming a mode's motion, so it may also stretch others.", "The lines are at their harmonic, transverse frequencies. Stability away from Γ wasn't calculated. Intensities are areas, averaged over directions and for a mole of the formula as it's written. A relative one has the largest as 100, and is null where symmetry forbids the line. Brackets give the direction of the field that is absorbed. Only the main shares of the kinetic energy are given.", "The values leave out spin–orbit coupling.", "The remaining notes are on the crystal's structure and ground state.", "r²SCAN+rVV10 puts Cu's and Ag's filled d levels too high, so such a compound's gap is typically 0.6 to 1.1 eV too narrow, and can close.", "With spin–orbit coupling a gap in r²SCAN+rVV10 is usually too narrow, so it needn't be nearer the real one than the gap without."], "values": {"infrared_active_lines": 16, "strongest_line_cm-1": 120, "its_intensity_km_per_mol": 453, "total_intensity_km_per_mol": 1120, "highest_polar_longitudinal_frequency_cm-1": 184, "lines": [{"frequency_cm-1": 24, "symmetry": "B1u (∥ c)", "relative_intensity": 2, "raman_active": false, "kinetic_energy": "Ba 34%, La 30%, Se 19%"}, {"frequency_cm-1": 41, "symmetry": "B1g", "relative_intensity": null, "raman_active": true, "kinetic_energy": "Ag 41%, Te 32%, Ba 24%"}, {"frequency_cm-1": 46, "symmetry": "B3g", "relative_intensity": null, "raman_active": true, "kinetic_energy": "Ba 50%, Se 29%, Ag 22%"}, {"frequency_cm-1": 46, "symmetry": "Ag", "relative_intensity": null, "raman_active": true, "kinetic_energy": "Ag 40%, Te 24%, Ba 23%"}, {"frequency_cm-1": 52, "symmetry": "Au", "relative_intensity": null, "raman_active": false, "kinetic_energy": "La 62%, Se 38%"}, {"frequency_cm-1": 58, "symmetry": "B3u (∥ a)", "relative_intensity": 0, "raman_active": false, "kinetic_energy": "Ag 39%, La 29%, Se 17%"}, {"frequency_cm-1": 66, "symmetry": "B1u (∥ c)", "relative_intensity": 2, "raman_active": false, "kinetic_energy": "Ag 48%, Te 20%, Se 17%"}, {"frequency_cm-1": 69, "symmetry": "B3g", "relative_intensity": null, "raman_active": true, "kinetic_energy": "Ag 50%, Ba 38%"}, {"frequency_cm-1": 73, "symmetry": "B2u (∥ b)", "relative_intensity": 2, "raman_active": false, "kinetic_energy": "Ag 41%, Se 25%, La 21%"}, {"frequency_cm-1": 77, "symmetry": "B1g", "relative_intensity": null, "raman_active": true, "kinetic_energy": "Ba 62%, Ag 26%"}, {"frequency_cm-1": 81, "symmetry": "B3u (∥ a)", "relative_intensity": 0, "raman_active": false, "kinetic_energy": "Ba 69%, La 17%"}, {"frequency_cm-1": 87, "symmetry": "B1u (∥ c)", "relative_intensity": 10, "raman_active": false, "kinetic_energy": "Ba 42%, Se 35%, La 21%"}, {"frequency_cm-1": 89, "symmetry": "Ag", "relative_intensity": null, "raman_active": true, "kinetic_energy": "Ba 67%, Ag 21%"}, {"frequency_cm-1": 97, "symmetry": "B2u (∥ b)", "relative_intensity": 24, "raman_active": false, "kinetic_energy": "Ba 64%, Se 24%"}, {"frequency_cm-1": 110, "symmetry": "B3g", "relative_intensity": null, "raman_active": true, "kinetic_energy": "Te 86%"}, {"frequency_cm-1": 112, "symmetry": "B2u (∥ b)", "relative_intensity": 0, "raman_active": false, "kinetic_energy": "La 56%, Ag 19%, Te 17%"}, {"frequency_cm-1": 116, "symmetry": "B2g", "relative_intensity": null, "raman_active": true, "kinetic_energy": "Se 100%"}, {"frequency_cm-1": 117, "symmetry": "Au", "relative_intensity": null, "raman_active": false, "kinetic_energy": "Se 62%, La 38%"}, {"frequency_cm-1": 119, "symmetry": "B1g", "relative_intensity": null, "raman_active": true, "kinetic_energy": "Se 86%"}, {"frequency_cm-1": 120, "symmetry": "B3u (∥ a)", "relative_intensity": 100, "raman_active": false, "kinetic_energy": "Se 55%, La 33%"}, {"frequency_cm-1": 128, "symmetry": "B1u (∥ c)", "relative_intensity": 70, "raman_active": false, "kinetic_energy": "La 52%, Se 29%"}, {"frequency_cm-1": 130, "symmetry": "Ag", "relative_intensity": null, "raman_active": true, "kinetic_energy": "Te 66%", "motion": "stretches Ag–Te"}, {"frequency_cm-1": 132, "symmetry": "B1g", "relative_intensity": null, "raman_active": true, "kinetic_energy": "Te 63%, Ag 32%", "motion": "stretches Ag–Te"}, {"frequency_cm-1": 132, "symmetry": "B3u (∥ a)", "relative_intensity": 1, "raman_active": false, "kinetic_energy": "Te 63%, Ag 31%", "motion": "stretches Ag–Te"}, {"frequency_cm-1": 135, "symmetry": "B2u (∥ b)", "relative_intensity": 13, "raman_active": false, "kinetic_energy": "Te 53%, Se 25%, La 16%"}, {"frequency_cm-1": 135, "symmetry": "B1u (∥ c)", "relative_intensity": 0, "raman_active": false, "kinetic_energy": "La 42%, Te 32%, Se 21%"}, {"frequency_cm-1": 141, "symmetry": "B3g", "relative_intensity": null, "raman_active": true, "kinetic_energy": "Se 76%"}, {"frequency_cm-1": 146, "symmetry": "Ag", "relative_intensity": null, "raman_active": true, "kinetic_energy": "Se 86%"}, {"frequency_cm-1": 154, "symmetry": "Ag", "relative_intensity": null, "raman_active": true, "kinetic_energy": "Se 78%, Ag 20%", "motion": "stretches Ag–Se"}, {"frequency_cm-1": 157, "symmetry": "B3g", "relative_intensity": null, "raman_active": true, "kinetic_energy": "Se 71%, Ag 27%", "motion": "stretches Ag–Se"}, {"frequency_cm-1": 158, "symmetry": "B1u (∥ c)", "relative_intensity": 0, "raman_active": false, "kinetic_energy": "Se 55%, Ag 22%, La 22%", "motion": "stretches Ag–Se"}, {"frequency_cm-1": 161, "symmetry": "B2u (∥ b)", "relative_intensity": 22, "raman_active": false, "kinetic_energy": "Se 47%, La 37%"}, {"frequency_cm-1": 169, "symmetry": "B2u (∥ b)", "relative_intensity": 0, "raman_active": false, "kinetic_energy": "Se 48%, La 38%"}]}, "structure": {"cell": {"a": 4.412, "b": 14.653, "c": 11.638}, "sites": [["Ag", "4c", 0, 0.4765, 0.25], ["Ba", "4c", 0, 0.7719, 0.25], ["La", "4a", 0, 0, 0], ["Te", "4c", 0, 0.0933, 0.25], ["Se", "8f", 0, 0.3677, 0.0677]], "relaxed_in": "r²SCAN+rVV10", "starting_structure": "a calculated one from the Open Quantum Materials Database"}, "ground_state": {"method": "r²SCAN+rVV10", "program": "dft", "energy_above_hull_meV_per_atom": 40, "magnetic_order": "none"}, "notes_on_the_results": {"notes": ["The Born charges, as means over directions and each element's atoms, are 0.55 for Ag, 2.91 for Ba, 3.79 for La, −2.28 for Te and −2.49 for Se. A line's dipole needn't follow from the mean Born charges, since their principal values run from 2.32 to 3.51 for Ba, from 2.32 to 4.54 for La, from −2.82 to −1.94 for Te and from −3.02 to −1.79 for Se."]}, "run_times": {"this_property": ["r²SCAN+rVV10 finite-difference Γ-point phonons with their ground state (12 atoms, 48 k-points): 49 s on 16 vCPUs (AMD EPYC).", "r²SCAN DFPT permittivity and Born charges with their ground state (12 atoms, 48 k-points, further k-points of its own for the field's response): 50 s on 16 vCPUs (AMD EPYC).", "Together these used 26 vCPU-minutes."]}}